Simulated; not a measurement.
{"formula": "YRuIn3", "space_group": "Pm-3m", "property": "electric field gradients and quadrupole couplings", "method": {"name": "r²SCAN", "program": "dft", "known_error": "In our tests on 74 crystals, 83 quadrupole couplings of various elements lay typically 10% from the measured ones, and within 25% four times in five, though small ones can be far off."}, "notes": ["The gradients are for atoms at rest. Vzz is the tensor's principal value of largest size. A coupling is the size of eQVzz/h, for the isotope's tabulated quadrupole moment Q (Stone, IAEA, INDC(NDS)-0833, 2021). A site's number counts its element's sites in the structure's order.", "Spin–orbit coupling is left out, which can move the gradients at and beside In. In our tests it moved some heavy elements' by next to nothing, and Bi's in Bi₂Se₃ by over half."], "caution": "Some of these results are doubtful; see the notes after them.", "values": {"sites": {"Y": {"Vzz_1e21_V_per_m2": 7.26, "asymmetry": 0.0}, "Ru": {"Vzz_1e21_V_per_m2": 2.09, "asymmetry": 0.0, "isotope": "101Ru", "quadrupole_coupling_size_MHz": 23.2, "highest_NQR_line_MHz": 6.97}, "In1": {"Vzz_1e21_V_per_m2": 0.0}, "In2": {"Vzz_1e21_V_per_m2": 18.1, "asymmetry": 0.0, "Vzz_axis": "along ⟨111⟩", "isotope": "115In", "quadrupole_coupling_size_MHz": 337, "highest_NQR_line_MHz": 56.2}}}, "structure": {"cell": {"a": 6.833}, "sites": [["Y", "3c", 0, 0.5, 0.5], ["Ru", "3d", 0.5, 0, 0], ["In", "1b", 0.5, 0.5, 0.5], ["In", "8g", 0.2179, 0.2179, 0.2179]], "relaxed_in": "r²SCAN", "starting_structure": "a guess, made by putting other elements into another crystal's structure, and relaxing or resizing it with learned potentials"}, "ground_state": {"method": "r²SCAN", "program": "dft", "energy_above_hull_meV_per_atom": 11, "magnetic_order": "none"}, "notes_on_the_results": {"notes": ["By Löwdin's projections, In2's p orbital along the axis of Vzz holds 0.58 electrons, and the two across it 0.77 each on average. These counts move charge from anions to cations, so they compare only between sites with like neighbours, and to about 0.03 electron. In our tests an imbalance of under 0.2 electron followed the gradient poorly.", "At Y and Ru, a coarser mesh of k-points may change the gradient by up to a quarter, or by 0.04 × 10²¹ V/m² where it is small."]}, "run_times": {"this_property": ["r²SCAN single point with electric field gradients (15 atoms, 686 k-points): 9 s on 16 vCPUs (AMD EPYC).", "r²SCAN single point with electric field gradients (15 atoms, 250 k-points): 14 s on 4 vCPUs (AMD EPYC).", "r²SCAN single point (15 atoms, 250 k-points): 19 s on 4 vCPUs (AMD EPYC).", "Together these used 4.6 vCPU-minutes."]}}